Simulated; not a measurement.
{"formula": "LaTaO4", "space_group": "Cmc2_1", "property": "surface energy and band edges", "of": {"face": "(0 2 1)", "terminations": ["O, with O at 0.20 Å and Ta at 0.33 Å beneath it as cut", "LaO, with LaO at 0.81 Å and O at 1.34 Å beneath it as cut"]}, "method": {"name": "r²SCAN on a slab", "program": "dft"}, "notes": ["The cut breaks 19.1 La–O (2.45 to 2.93 Å) and 5.5 Ta–O (2.04 to 2.10 Å) bonds per nm², for the two new faces together.", "The slab's two sides differ, so its energy and stress are their means, and any pair of numbers is in the order of the terminations.", "The slab is bare and stoichiometric. A learned potential (PET-OMat) chose its cut.", "The values leave out spin–orbit coupling.", "The remaining notes are on the crystal's structure and ground state.", "In a wide-gap oxide of Ti, V, Nb, Ta, Mo or W, the gap in r²SCAN is typically 0 to 15% below the measured edge of absorption, by our tests."], "caution": "Some of these results are doubtful; see the notes after them.", "values": {"mean_surface_energy_J_per_m2": null, "ionisation_energy_eV": null, "electron_affinity_eV": null}, "structure": {"cell": {"a": 3.952, "b": 14.714, "c": 5.648}, "sites": [["La", "4a", 0, 0.1712, 0], ["Ta", "4a", 0, 0.4149, 0.047], ["O", "4a", 0, 0.0865, 0.5798], ["O", "4a", 0, 0.301, 0.2534], ["O", "4a", 0, 0.3368, 0.78], ["O", "4a", 0, 0.4693, 0.3898]], "relaxed_in": "r²SCAN", "starting_structure": "a measured one from the Crystallography Open Database", "slab": {"atoms": 60, "thickness_A": 22.4, "surface_cell": {"a": 3.95, "b": 9.48, "gamma": 102.0}}}, "ground_state": {"method": "r²SCAN", "program": "dft", "energy_above_hull_meV_per_atom": 0, "magnetic_order": "none"}, "notes_on_the_results": {"notes": ["As cut, the slab has an electric field inside, from a polar cut or from charge that passes between its sides, and it wasn't relaxed. Another termination of this face needn't have one. Such a field tilts a slab's levels, and makes its energy depend on its thickness. So its figures are unreliable, and none is given as a value."], "on_the_method": {"known_error": "None applies, since it gives no value."}}, "run_times": {"this_property": ["The learned potential PET-OMat, first guess at the structure, which DFT may not use (12 atoms): 12 s on 4 vCPUs (Intel Xeon).", "The learned potential PET-OMat, screening and relaxations of candidate slabs, 4 runs (at most 128 atoms): from 61 s (1 face) to 10 min (14 faces) on 16 vCPUs, summing to 15 min.", "r²SCAN relaxation in a fixed cell, 6 runs (cell with vacuum): from 73 s (24 atoms, 15 k-points, 6 steps) to 29 min (108 atoms, 6 k-points, 9 steps) on 16 vCPUs (AMD EPYC), summing to 58 min.", "r²SCAN single point, 10 runs: from 8 s (12 atoms, 84 k-points) to 1.7 min (72 atoms, 3 k-points, cell with vacuum) on 4 vCPUs, summing to 6.4 min.", "r²SCAN single point, 9 runs: from 32 s (12 atoms, 1,260 k-points) to 18 min (60 atoms, 84 k-points, cell with vacuum) on 16 vCPUs (AMD EPYC), summing to 41 min.", "r²SCAN single point (120 atoms, 42 k-points, cell with vacuum): 27 min on 32 vCPUs (AMD EPYC).", "r²SCAN single point with band energies, 3 runs (cell with vacuum): from 2.0 min (36 atoms, 24 k-points, bands at 33 k-points) to 22 min (108 atoms, 8 k-points, bands at 18 k-points) on 16 vCPUs (AMD EPYC), summing to 27 min.", "r²SCAN single point with band energies, 2 runs (12 atoms, bands at 1 k-point): 6 s (36 k-points) and 7 s (48 k-points) on 4 vCPUs (AMD EPYC).", "HSE06 single point with band energies (12 atoms, 36 k-points, bands at 4 k-points): 56 s on 16 vCPUs (Intel Xeon).", "HSE06 single point, 3 runs (cell with vacuum): from 3.9 min (24 atoms, 12 k-points) to 16 min (72 atoms, 3 k-points) on 16 vCPUs (AMD EPYC), summing to 31 min.", "Together these used 61 vCPU-hours.", "These runs were for 5 cuts of its faces together."]}}